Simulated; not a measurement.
{"formula": "Sr2VN3", "space_group": "Cmce", "property": "Seebeck coefficient against doping and temperature", "of": {"carriers": "electrons"}, "method": {"name": "Boltzmann equation at a constant relaxation time, on HSE06's bands with spin–orbit coupling, as our own script fitted them to its levels and r²SCAN's", "program": "The DFT code and BoltzTraP2 26.3.1", "known_error": "In our only tests with gaps over 1 eV in r²SCAN, on three oxides and TiCoSb, whose gaps reach 2.2 eV, it fell short of all 14 measured coefficients, typically by a third. Our checks add no k-points between the lines that a note describes, so a value can occasionally be off by several times what they show, above all where many bands cross near an edge, as in a supercell."}, "notes": ["Each mass is that of one parabolic band with as many electrons and the same conductivity or Seebeck coefficient.", "The values without an axis are for grains of all orientations side by side.", "While one sign of carrier conducts, the coefficient depends on how the relaxation time changes with energy, and not on its length. The second set of values has scattering in proportion to the density of states, which in doped crystals missed measurements by more, nearly always falling short, and sometimes had the wrong sign.", "The highest power factor is sought among the dopings of 10¹⁷ to 10²¹ per cm³ that give the coefficient the carriers' own sign, and leave the Fermi level within 0.5 eV of the gap.", "Doping only moves the Fermi level in the static crystal's bands, which is crude at 10²¹ per cm³. Phonon drag and polarons are left out, and whether the crystal can be so doped or so heated isn't calculated.", "The remaining notes are on the crystal's structure and ground state.", "The gap in r²SCAN is typically 20 to 30% too narrow, by our tests."], "values": {"net_doping_per_cm3": [1e+18, 1e+19, 1e+20, 1e+21], "seebeck_coefficient_microvolt_per_K": {"300 K": [-497, -302, -129, -34], "600 K": [-594, -396, -208, -66], "900 K": [-650, -452, -259, -94]}, "seebeck_coefficient_with_scattering_by_density_of_states_microvolt_per_K": {"300 K": [-443, -249, -83, 3], "600 K": [-531, -334, -147, -11], "900 K": [-583, -386, -193, -36]}, "seebeck_coefficient_by_axis_microvolt_per_K": {"a": {"300 K": [-498, -303, -130, -41], "600 K": [-598, -401, -213, -76], "900 K": [-658, -460, -267, -104]}, "b": {"300 K": [-489, -294, -121, -6], "600 K": [-577, -380, -190, -24], "900 K": [-623, -425, -230, -51]}, "c": {"300 K": [-494, -299, -126, -7], "600 K": [-582, -384, -193, -21], "900 K": [-624, -426, -231, -44]}}, "conductivity_over_relaxation_time_1e18_per_ohm_m_s": {"300 K": [0.04, 0.4, 3.8, 26], "600 K": [0.035, 0.35, 3.4, 24], "900 K": [0.03, 0.3, 2.9, 21]}, "conductivity_over_relaxation_time_by_axis_1e18_per_ohm_m_s": {"a": {"300 K": [0.088, 0.88, 8.4, 63], "600 K": [0.08, 0.79, 7.7, 58], "900 K": [0.07, 0.7, 6.8, 53]}, "b": {"300 K": [0.0087, 0.086, 0.78, 3.8], "600 K": [0.0071, 0.07, 0.65, 3.3], "900 K": [0.0054, 0.054, 0.51, 2.8]}, "c": {"300 K": [0.023, 0.22, 2.1, 11], "600 K": [0.019, 0.19, 1.8, 9.3], "900 K": [0.015, 0.15, 1.4, 7.6]}}, "fermi_level_above_the_conduction_band_bottom_eV": {"300 K": [-0.08, -0.02, 0.06, 0.27], "600 K": [-0.23, -0.11, 0.03, 0.25], "900 K": [-0.4, -0.22, -0.03, 0.23]}, "conductivity_mass_in_electron_masses": {"300 K": [0.71, 0.71, 0.75, 1.1], "600 K": [0.8, 0.8, 0.84, 1.2], "900 K": [0.94, 0.94, 0.97, 1.3]}, "seebeck_mass_in_electron_masses": {"300 K": [1.0, 1.0, 1.1, 1.1], "600 K": [1.1, 1.1, 1.1, 1.1], "900 K": [1.1, 1.1, 1.1, 1.1]}, "highest_power_factor_over_relaxation_time_1e10_W_per_m_K2_s": {"300 K": 6.3, "600 K": 16, "900 K": 24}, "doping_at_that_power_factor_per_cm3": {"300 K": 9e+19, "600 K": 2e+20, "900 K": 3e+20}, "seebeck_coefficient_at_that_power_factor_microvolt_per_K": {"300 K": -134, "600 K": -146, "900 K": -165}, "gap_of_these_bands_eV": 2.49}, "structure": {"cell": {"a": 5.702, "b": 11.004, "c": 12.299}, "sites": [["Sr", "8f", 0, 0.0532, 0.1456], ["Sr", "8f", 0, 0.1391, 0.5775], ["V", "8f", 0, 0.2475, 0.3363], ["N", "8e", 0.25, 0.2872, 0.25], ["N", "8f", 0, 0.0893, 0.3664], ["N", "8f", 0, 0.1605, 0.9536]], "relaxed_in": "r²SCAN", "starting_structure": "a guess, made by putting other elements into another crystal's structure, and relaxing or resizing it with learned potentials"}, "ground_state": {"method": "r²SCAN", "program": "dft", "energy_above_hull_meV_per_atom": 0, "magnetic_order": "none"}, "notes_on_the_results": {"notes": ["The bands are r²SCAN's, corrected by a fit to HSE06's own levels at 36 k-points. Near the edges the fit misses a point that is left out of it by about 8 meV, on average.", "The bands have a gap of 2.49 eV, against a gap of 1.83 eV in r²SCAN with spin–orbit coupling.", "The sums count the calculated bands' states within 1.2 eV of the band edges, with BoltzTraP2's limit on the Fermi function's argument (fd._FD_XMAX) set to 60. For the second set, our script finds the mean squared velocity at each energy in bins of 0.005 meV, on up to eight randomly shifted k-meshes.", "BoltzTraP2 interpolated the bands from 301 k-points that symmetry leaves distinct, and misses further points near the edges by about 2 meV. The crystal's lattice planes lie up to 12.3 Å apart, so each k-point near a band edge was put on a line of 12 across the zone, at right angles to those planes. As a check, the sums were repeated with lines of half as many, and with a Fourier series that is smoother from one line to the next, each time with other random shifts. That changes the given tables of Seebeck coefficients and conductivities by 3% or less, with a coefficient's size taken as at least 86 μV/K and at most 500."]}, "run_times": {"this_property": ["r²SCAN+SOC single point with band energies, 5 runs (24 atoms, 24 k-points): from 30 s (bands at 6 k-points) to 1.7 min (bands at 71 k-points) on 16 vCPUs (Intel Xeon), summing to 5.1 min.", "Gaussian-process model of a hybrid's correction to the bands, 3 runs: 1 to 2 s each on 4 vCPUs (AMD EPYC), summing to 5 s.", "HSE06+SOC single point with band energies, 4 runs (24 atoms, 12 k-points, light settings): from 81 s (bands at 6 k-points) to 2.4 min (bands at 9 k-points) on 32 vCPUs (Intel Xeon), summing to 7.1 min.", "r²SCAN+SOC single point with band energies, 2 runs (24 atoms, 24 k-points, bands at 75 k-points): 3.0 to 3.3 min each on 16 vCPUs (Intel Xeon).", "BoltzTraP2, band interpolation and Boltzmann transport, 3 runs (24 atoms, 15 bands): from 15 s to 21 s (both of those: 301 irreducible k-points) on 4 vCPUs (AMD EPYC), summing to 52 s.", "Together these used 6.9 vCPU-hours."]}}